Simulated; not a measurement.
{"formula": "VMnFeSi", "space_group": "F-43m", "property": "Bader charges", "method": {"name": "r²SCAN, with Bader's analysis of the density", "program": "our DFT code", "known_error": "In our tests on over 100 crystals, our DFT code's and VASP's mean charges of an element differed by 0.01 e in the median, and by about 0.3 e at most, in perchlorates, where our DFT code's match a calculation with all the electrons."}, "notes": ["A Bader charge is not an oxidation state: in a salt it's usually smaller, and in an alloy it also counts how the atoms share the space.", "Our own script averages the atoms' charges, and gives any maximum of the density on a bond between two like atoms of a non-metal or metalloid to those atoms.", "Electrons between the atoms, as in an electride, count as an atom's unless the density has a maximum there."], "caution": "The crystal's structure or ground state is in some doubt; see the notes after the results.", "structure": {"cell": {"a": 5.581}, "sites": [["V", "4a", 0, 0, 0], ["Mn", "4c", 0.25, 0.25, 0.25], ["Fe", "4d", 0.75, 0.75, 0.75], ["Si", "4b", 0.5, 0.5, 0.5]], "relaxed_in": "r²SCAN", "starting_structure": "a calculated one from the Open Quantum Materials Database"}, "values": {"mean_charges_e": {"V": 1.03, "Mn": -0.26, "Fe": -0.54, "Si": -0.22}, "mean_basin_volumes_Å3": {"V": 8.8, "Mn": 11.0, "Fe": 11.6, "Si": 12.1}}, "ground_state": {"method": "r²SCAN", "program": "our DFT code", "energy_above_hull_meV_per_atom": 0, "magnetic_order": "none"}, "notes_on_the_results": {"notes": ["The remaining notes are on the crystal's structure and ground state.", "The ground state's bands, in r²SCAN, touch or overlap only slightly, and that functional can close a real gap."]}, "run_times": {"this_property": ["Our DFT code, r²SCAN single point with Bader charges (4 atoms, 17×17×17 k-mesh): 19 s on 4 vCPUs (AMD EPYC)."]}}